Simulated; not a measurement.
{"formula": "PtCuSi", "space_group": "F-43m", "property": "Bader charges", "method": {"name": "r²SCAN, with Bader's analysis of the density", "program": "our DFT code", "known_error": "In our tests on over 100 crystals, our DFT code's and VASP's mean charges of an element differed by 0.01 e in the median, and by about 0.3 e at most, in perchlorates, where our DFT code's match a calculation with all the electrons."}, "notes": ["A Bader charge is not an oxidation state: in a salt it's usually smaller, and in an alloy it also counts how the atoms share the space.", "Our own script averages the atoms' charges, and gives any maximum of the density on a bond between two like atoms of a non-metal or metalloid to those atoms.", "Electrons between the atoms, as in an electride, count as an atom's unless the density has a maximum there.", "The values leave out spin–orbit coupling."], "structure": {"cell": {"a": 5.596}, "sites": [["Pt", "4a", 0, 0, 0], ["Cu", "4b", 0.5, 0.5, 0.5], ["Si", "4c", 0.25, 0.25, 0.25]], "relaxed_in": "r²SCAN", "starting_structure": "a calculated one from the Open Quantum Materials Database"}, "values": {"mean_charges_e": {"Pt": -1.33, "Cu": 0.19, "Si": 1.14}, "mean_basin_volumes_Å3": {"Pt": 22.3, "Cu": 11.8, "Si": 9.7}}, "ground_state": {"method": "r²SCAN", "program": "our DFT code", "energy_above_hull_meV_per_atom": 58, "magnetic_order": "none"}, "run_times": {"this_property": ["Our DFT code, r²SCAN single point with Bader charges (3 atoms, 17×17×17 k-mesh): 13 s on 4 vCPUs (AMD EPYC)."]}}